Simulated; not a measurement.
{"formula": "ScCo3C", "space_group": "Pm-3m", "property": "orbital make-up of the electronic states", "method": {"name": "r²SCAN, with Löwdin's projections of the states", "program": "our DFT code", "known_error": "In our tests on 61 crystals, our DFT code and VASP agreed within 0.05 eV on a centre and 1 point on a share nine times in ten, but another choice of orbitals often changes a share by 10 to 60% of itself, and typically moves a centre by 0.1 eV, or by 0.3 for an early metal's d and 0.7 for a metal's p."}, "notes": ["Our DFT code projects the states on free atoms' orbitals, made orthogonal by Löwdin's method, and our own script averages over energy, so counts and shares are approximate.", "A shell's centre is the mean energy of the middle 80% of its filled states, over all its element's atoms, and its marks are the means around their 10% and 90% points. Its count includes its share of the bonds, so a formally empty shell has one too.", "Energies are from the Fermi level, and states are counted down to −12 eV, or −17 for Sc 3d and C 2p. A shell may have gaps between its marks, so its centre is a mean and needn't be a level. Weight in a distant band can pull a mark far out, and the centre too.", "Densities of states are of both spins, and are converged to about 5%, except beside narrow peaks and in dips. Those at the Fermi level are averaged over about 0.1 eV, so beside a steep edge they take in its tail.", "The rest of the states lies in shells that aren't named, such as most elements' outer s, or in no orbital, as between the atoms. Most metals' empty p shells aren't projected on, so their neighbours' counts and shares take in part of that weight.", "The d shell of Sc is wide enough to take in part of the neighbours' states, so its weight in the filled states and at the Fermi level can be too high.", "The remaining notes are on the crystal's structure and ground state.", "r²SCAN puts the magnetic metals Cr, Fe and Co too low in energy beside many of their compounds, so one that has been made can seem unstable, most of all where that element is among its competing phases.", "r²SCAN can give a metal moments that are too large, or that the real one lacks, and can choose the wrong order."], "structure": {"cell": {"a": 3.832}, "sites": [["Sc", "1a", 0, 0, 0], ["Co", "3c", 0, 0.5, 0.5], ["C", "1b", 0.5, 0.5, 0.5]], "relaxed_in": "r²SCAN", "starting_structure": "a calculated one from the Materials Project"}, "values": {"filled_shells": {"Sc 3d": {"electrons_per_atom": 1.9, "centre_eV": -2.53, "lower_mark_eV": -5.1, "upper_mark_eV": -1.0}, "Co 3d": {"electrons_per_atom": 7.7, "centre_eV": -2.33, "lower_mark_eV": -4.5, "upper_mark_eV": -0.7}, "C 2p": {"electrons_per_atom": 3.6, "centre_eV": -5.45, "lower_mark_eV": -7.0, "upper_mark_eV": -2.0}}, "states_at_the_fermi_level_per_eV_per_atom": 0.45, "mean_states_per_eV_per_atom_in_ranges_from_the_fermi_level": {"−1.5 to 0 eV": 0.9, "−0.3 to 0 eV": 0.36, "0 to 0.3 eV": 0.45, "0 to 1.5 eV": 0.53}, "shares_at_the_fermi_level_percent": {"Co 3d": 66, "C 2p": 13, "Sc 3d": 10, "the rest": 11}, "states_at_the_fermi_level_per_eV_per_atom_of_its_element": {"Sc 3d": 0.23, "Co 3d": 0.49, "C 2p": 0.29}}, "ground_state": {"method": "r²SCAN", "program": "our DFT code", "energy_above_hull_meV_per_atom": 84, "magnetic_order": "ferromagnetic"}, "notes_on_the_results": {"notes": ["Within 1.5 eV of the Fermi level the density of states, per eV and atom and averaged over about 0.1 eV, is highest (2.11) at −0.65 eV. It stays above half of that from −0.97 to −0.53 eV. Within 1.5 eV of the Fermi level it is lowest (0.28) at +1.10 eV."]}, "run_times": {"this_property": ["Our DFT code, r²SCAN single point with density of states (5 atoms, 9×9×9 k-mesh, 17×17×17 k-mesh for the density of states, spin-polarised): 21 s on 4 vCPUs (AMD EPYC)."]}}